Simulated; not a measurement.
{"formula": "Am3CmV4O16", "space_group": "C222", "property": "relaxed structure and formation energy", "method": {"name": "r²SCAN", "program": "dft", "known_error": "On compounds of Pa to Cm in our tests, with or without rVV10, it missed over 50 measured formation enthalpies by 0.07 to 0.08 eV per atom and 147 volumes by 2.2% on average."}, "notes": ["DFT took every step of the relaxation. No distortion of lower symmetry was looked for, except any that an order of spins or orbitals brings, so the crystal may be unstable against one.", "The values with spin–orbit coupling rest on a further run, with no atom moved and the spins started along c. All the others leave it out. With Pa to Cm we haven't tested the coupling's effect on the formation energy against measurement, and it can differ much between functionals and between programs.", "The hull is built from a list of measured and predicted phases of these elements, in the same method. Most of those were relaxed by a learned potential and then loosely by DFT, which in a few left the potential's cell as it was.", "In our tests the cohesive energies of 22 transition metals missed by 0.4 eV per atom on average, and a compound carries its elements' errors in proportion.", "In our tests the cohesive energies of Th to Cm missed by up to 1 eV per atom.", "The density takes Am's mass number as 243.", "The density takes Cm's mass number as 247.", "A label such as Am1 counts that element's sites, in the structure's order.", "Our list of phases has no other structure of this formula, so none was compared.", "Nearly all the compounds of Am and Cm from which the hull is built are copies of like elements' compounds, so a missing competing phase is likelier than usual.", "A partly filled 5f shell has several states in r²SCAN, and a calculation can end in one that is up to 0.1 eV per atom above the lowest, with another gap and another ranking of the magnetic orders. In our tests against measurement, r²SCAN bound trivalent americium too weakly, by about 0.8 eV for each Am atom, and tetravalent by 0.4. So it can make americium divalent where it really isn't.", "The moments on americium are the spins alone, without the orbital moment. In trivalent americium, the usual kind, the orbital moment cancels the spin, so americium may really have no moment.", "Its two gaps alone don't show whether spin–orbit coupling has inverted the bands.", "With spin–orbit coupling a gap in r²SCAN is usually too narrow, unless the bands are inverted, so it needn't be nearer the real one than the gap without.", "r²SCAN can choose the wrong magnetic order, or give one to a crystal that really has none."], "values": {"formation_energy_eV_per_atom": -3.051, "energy_above_hull_meV_per_atom": 0, "cohesive_energy_eV_per_atom": 6.17, "band_gap_eV": 0.62, "density_g_per_cm3": 6.96, "volume_Å3_per_atom": 14.27, "magnetic_order": "ferrimagnetic", "kind_of_order_is_decided_in_this_method": true, "net_moment_μB_per_formula_unit": 1.0, "formation_energy_with_spin_orbit_eV_per_atom": -3.068, "band_gap_with_spin_orbit_eV": 0.36, "dimensions_of_bonding": 3, "is_polar": false, "nearest_neighbours_Å": {"V–O": 1.71, "Am–O": 2.39, "Cm–O": 2.39}, "neighbours": {"Am1 and Am2": "8 O at 2.39 to 2.51 Å", "Cm": "8 O (4 at 2.39 and 4 at 2.50 Å)", "V1, V2 and V3": "4 O at 1.71 Å [VO₄ tetrahedron, angles 101 to 114°]", "O1 and O4": "1 V at 1.71 Å, 1 Cm at 2.39 to 2.50 Å and 1 Am at 2.39 to 2.51 Å", "O2 and O3": "1 V at 1.71 Å and 2 Am at 2.39 to 2.50 Å"}, "shortest_distances_of_other_pairs_Å": {"Am–V": 3.21, "Cm–V": 3.21, "V–V": 3.99, "Am–Am": 3.99, "Am–Cm": 3.99}, "lowest_mixture_of_other_formulas": [{"formula": "AmVO4", "space_group": "Fddd", "share_of_atoms": 0.667, "formation_energy_eV_per_atom": -3.009, "structure_is_by_analogy": true}, {"formula": "AmCm3V4O16", "space_group": "C222", "share_of_atoms": 0.333, "formation_energy_eV_per_atom": -3.132, "structure_is_by_analogy": true}], "energy_above_that_mixture_meV_per_atom": -1}, "structure": {"cell": {"a": 6.418, "b": 10.306, "c": 10.36}, "sites": [["Am", "2a", 0, 0, 0], ["Am", "4k", 0.25, 0.25, 0.25], ["Cm", "2c", 0.5, 0, 0.5], ["V", "2b", 0, 0.5, 0], ["V", "2d", 0, 0, 0.5], ["V", "4k", 0.25, 0.25, 0.7502], ["O", "8l", 0.0816, 0.3419, 0.6605], ["O", "8l", 0.0797, 0.1592, 0.8399], ["O", "8l", 0.1698, 0.4098, 0.0907], ["O", "8l", 0.1697, 0.0911, 0.4102]], "relaxed_in": "r²SCAN", "before_relaxation": {"source": "a guess, made by putting other elements into another crystal's structure, with its cell estimated from like compounds, by learned potentials and a fit to DFT's volumes", "space_group": "C222", "cell": {"a": 6.449, "b": 10.374, "c": 10.374}, "sites": [["Am", "2a", 0, 0, 0], ["Am", "4k", 0.25, 0.25, 0.2526], ["Cm", "2c", 0.5, 0, 0.5], ["V", "2b", 0, 0.5, 0], ["V", "2d", 0, 0, 0.5], ["V", "4k", 0.25, 0.25, 0.7444], ["O", "8l", 0.0791, 0.341, 0.6548], ["O", "8l", 0.0804, 0.1594, 0.8357], ["O", "8l", 0.1711, 0.4095, 0.0901], ["O", "8l", 0.1733, 0.0891, 0.4105]]}}, "notes_on_the_results": {"notes": ["Through its 8 O, Am1 shares edges with 4 Am and 2 V, and corners with 4 V. Through its 8 O, Am2 shares edges with 2 Am, 2 Cm and 2 V, and corners with 4 V. Through its 8 O, Cm shares edges with 4 Am and 2 V, and corners with 4 V. Through its 4 O, V1 shares edges with 2 Am, and corners with 4 Am. Through its 4 O, V2 shares edges with 2 Cm, and corners with 4 Am. Through its 4 O, V3 shares edges with 2 Am, and corners with 2 Am and 2 Cm.", "The formation energy is relative to distorted double hcp Am (antiferromagnetic in r²SCAN, unlike the real metal), antiferromagnetic distorted double hcp Cm, bcc V and O₂ molecules.", "The relaxed crystal is itself among the listed phases, one built by analogy with a form of GdY₃V₄O₁₆.", "Americium and curium have no stable isotopes, so this crystal is radioactive.", "Whether the band gap is direct is left open, since the calculated cell is nearly 2 copies of a smaller one, whose bands it folds together. r²SCAN puts the filled 5f levels of americium too high and the empty ones too low, so the real gap may be much wider than r²SCAN's, as it was by 1.5 to 2 eV in our tests of three dioxides."]}, "run_times": {"relaxation_and_ground_state": ["r²SCAN single point, 6 runs (24 atoms, 32 k-points, spin-polarised): from 2.1 min (light settings) to 3.9 min on 4 vCPUs (Intel Xeon), summing to 17 min.", "r²SCAN single point, 14 runs (spin-polarised): from 19 s (24 atoms, 32 k-points, light settings) to 4.8 min (48 atoms, 16 k-points, light settings) on 16 vCPUs, summing to 31 min.", "r²SCAN relaxation (24 atoms, 48 k-points, spin-polarised, 7 steps): 4.9 min on 16 vCPUs (Intel Xeon).", "r²SCAN single point with band energies, 3 runs (24 atoms, spin-polarised): from 35 s (32 k-points, bands at 17 k-points) to 2.9 min (108 k-points, bands at 93 k-points) on 16 vCPUs (Intel Xeon), summing to 4.5 min.", "r²SCAN+SOC single point with band energies, 2 runs (24 atoms, 32 k-points): 26 min (bands at 17 k-points) and 60 min (with a search for the band edges over many further k-points) on 16 vCPUs (Intel Xeon).", "Together these used 35 vCPU-hours."]}}